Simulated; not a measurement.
{"formula": "EuPdGa3", "space_group": "Cmcm", "property": "surface energy and work function", "of": {"face": "(1 0 1)", "termination": "Ga, with EuPdGa at 0.14 Å beneath it as cut"}, "method": {"name": "r²SCAN on a slab", "program": "dft", "known_error": "In our r²SCAN tests on four faces of Fe and Ni, work functions were 0.25 to 1.0 eV too low, and Fe's mean surface energy matched measurement; other magnets' are untested."}, "notes": ["The slab was started in the crystal's magnetic order, and no other was tried at the face.", "The surface stress is rough: in our test on one face of a metal, it went from 0.8 to 1.9 N/m with the mesh and the thickness.", "The moments are sizes, for each element's outermost atoms, however deep those lie. Each is within a sphere whose radius is about 0.4 of its atom's shortest bond, so a change in that bond at the face changes the value by that alone.", "The cut breaks 17.8 Eu–Ga (3.13 to 3.42 Å), 11.1 Ga–Ga (2.63 to 2.94 Å), 8.9 Eu–Pd (3.26 to 3.64 Å) and 4.5 Pd–Ga (2.54 Å) bonds per nm², for the two new faces together.", "The slab is bare and stoichiometric. A learned potential (PET-OMat) chose its cut and starting positions, from which r²SCAN relaxed it. A reconstruction may have been missed, and no other thickness was tried.", "The remaining notes are on the crystal's structure and ground state.", "r²SCAN puts Eu's filled 4f levels too high, which narrows the gap of a compound of divalent Eu or closes it, and its volume can be 5% too small.", "r²SCAN can choose the wrong magnetic order in a metal."], "caution": "The crystal's structure or ground state is in some doubt; see the notes after the results.", "values": {"surface_energy_J_per_m2": 1.17, "work_function_eV": 3.96, "tensile_surface_stress_averaged_over_directions_N_per_m": 1.1, "outer_atoms_move_out_from_slab_middle_A": {"Ga": 0.01}, "moment_within_spheres_of_topmost_atoms_μB": {"Eu": 6.86}, "their_moment_within_spheres_in_the_crystal_μB": {"Eu": 6.76}}, "structure": {"cell": {"a": 6.381, "b": 10.347, "c": 5.882}, "sites": [["Eu", "4c", 0, 0.2331, 0.25], ["Pd", "4c", 0, 0.9026, 0.25], ["Ga", "4c", 0, 0.663, 0.25], ["Ga", "8e", 0.2833, 0, 0]], "relaxed_in": "r²SCAN", "starting_structure": "a calculated one from the Materials Project", "slab": {"atoms": 50, "thickness_A": 10.8, "surface_cell": {"a": 8.68, "b": 10.35, "gamma": 90.0}}}, "ground_state": {"method": "r²SCAN", "program": "dft", "energy_above_hull_meV_per_atom": 0, "magnetic_order": "antiferromagnetic"}, "notes_on_the_results": {"notes": ["The remaining notes are on the crystal's structure and ground state.", "Learned potentials relaxed some other structures of this formula and put them higher, and DFT didn't calculate them, so one may still be lower."]}, "run_times": {"this_property": ["The learned potential PET-OMat, first guess at the structure, which DFT may not use (10 atoms): 15 s on 4 vCPUs (AMD EPYC).", "The learned potential PET-OMat, screening and relaxations of candidate slabs, 3 runs (at most 96 atoms): from 49 s (1 face) to 4.2 min (13 faces) on 16 vCPUs (AMD EPYC), summing to 5.8 min.", "r²SCAN relaxation in a fixed cell, 5 runs (spin-polarised, cell with vacuum): from 33 s (20 atoms, 36 k-points, 4 steps) to 8.1 min (40 atoms, 24 k-points, 5 steps) on 16 vCPUs, summing to 20 min.", "r²SCAN single point, 9 runs (spin-polarised): from 36 s (20 atoms, 81 k-points, cell with vacuum) to 9.2 min (50 atoms, 42 k-points, cell with vacuum) on 16 vCPUs, summing to 31 min.", "Together these used 15 vCPU-hours.", "These runs were for 5 cuts of its faces together."]}}